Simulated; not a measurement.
{"formula": "Hf10VSnSb4", "space_group": "I422", "property": "relaxed structure and formation energy", "method": {"name": "r²SCAN", "program": "dft", "known_error": "On magnetic metals in our tests, it missed measured formation enthalpies by 0.08 eV per atom and volumes by 2% on average. Its competing phases and elements may have used any of our builds. Put on one zero, their energies agreed within 0.13 meV per atom in nine of ten, but about one magnetic run in fifty ended in another state."}, "notes": ["A learned potential took the relaxation's first steps, and DFT finished it. No distortion of lower symmetry was looked for, except any that an order of spins or orbitals brings, so the crystal may be unstable against one.", "The values with spin–orbit coupling rest on a further run, with no atom moved and the spins started along c. All the others leave it out.", "The hull is built from a list of measured and predicted phases of these elements, in the same method. Most of those were relaxed by a learned potential and then loosely by DFT, which in a few left the potential's cell as it was.", "In our tests the cohesive energies of 22 transition metals missed by 0.4 eV per atom on average, and a compound carries its elements' errors in proportion.", "The states at the Fermi level are averaged over about 0.1 eV.", "A label such as Hf1 counts that element's sites, in the structure's order.", "Our list of phases has no other structure of this formula, so none was compared.", "r²SCAN puts grey tin, the reference for Sn, about 0.1 eV per atom too far below white tin, the metal (against the real difference in Mehl et al., arXiv:2010.07168). So a metal's formation energy can be about 0.1 eV too high for each Sn atom, as our fit to measured intermetallics also finds, with a wide scatter. That changes its energy above the hull only where elemental Sn is a competing phase.", "r²SCAN can give a metal moments that are too large, or that the real one lacks, and can choose the wrong order."], "structure": {"cell": {"a": 11.02, "c": 5.594}, "sites": [["Hf", "4c", 0, 0.5, 0], ["Hf", "16k", 0.0762, 0.2177, 0.2359], ["V", "2a", 0, 0, 0], ["Sn", "2b", 0, 0, 0.5], ["Sb", "8j", 0.1636, 0.6636, 0.25]], "relaxed_in": "r²SCAN", "before_relaxation": {"source": "a calculated one, made by putting other elements into a structure from the Materials Project or the Crystallography Open Database and relaxing it with the learned potential PET-OMat", "space_group": "I422", "cell": {"a": 11.052, "c": 5.608}, "sites": [["Hf", "4c", 0, 0.5, 0], ["Hf", "16k", 0.0758, 0.2166, 0.2354], ["V", "2a", 0, 0, 0], ["Sn", "2b", 0, 0, 0.5], ["Sb", "8j", 0.1638, 0.6638, 0.25]]}}, "values": {"formation_energy_eV_per_atom": -0.477, "energy_above_hull_meV_per_atom": 3, "cohesive_energy_eV_per_atom": 5.59, "band_gap_eV": 0.0, "states_at_fermi_level_per_eV_per_atom": 0.64, "unenhanced_sommerfeld_coefficient_mJ_per_K2_per_mol_of_atoms": 1.52, "density_g_per_cm3": 11.94, "volume_Å3_per_atom": 21.23, "magnetic_order": "antiferromagnetic", "kind_of_order_is_decided_in_this_method": true, "net_moment_μB_per_formula_unit": 0.0, "formation_energy_with_spin_orbit_eV_per_atom": -0.48, "band_gap_with_spin_orbit_eV": 0.0, "states_at_fermi_level_with_spin_orbit_per_eV_per_atom": 0.65, "dimensions_of_bonding": 3, "is_polar": false, "nearest_neighbours_Å": {"Hf–Hf": 2.8, "V–Sn": 2.8, "Hf–V": 2.86, "Hf–Sb": 2.91}, "neighbours": {"Hf1": "10 Hf (2 at 2.80, 4 at 3.48 and 4 at 3.55 Å) and 4 Sb at 2.91 Å", "Hf2": "1 V at 2.86 Å, 4 Sb at 2.93 to 3.30 Å, 1 Sn at 2.94 Å and 9 Hf at 3.13 to 3.69 Å", "V": "2 Sn at 2.80 Å and 8 Hf at 2.86 Å", "Sn": "2 V at 2.80 Å and 8 Hf at 2.94 Å", "Sb": "10 Hf at 2.91 to 3.30 Å"}, "shortest_distances_of_other_pairs_Å": {"Sb–Sb": 3.88}, "lowest_mixture_of_other_formulas": [{"formula": "Hf10VSb5", "space_group": "I422", "share_of_atoms": 0.714, "formation_energy_eV_per_atom": -0.503, "structure_is_from": "the Materials Project"}, {"formula": "Hf5Sn3", "space_group": "P6_3/mcm", "share_of_atoms": 0.143, "formation_energy_eV_per_atom": -0.433, "structure_is_from": "the Materials Project"}, {"formula": "Hf3Sb", "space_group": "I-4", "share_of_atoms": 0.107, "formation_energy_eV_per_atom": -0.439, "structure_is_from": "the Materials Project"}, {"formula": "HfV2Sn", "space_group": "Fm-3m", "share_of_atoms": 0.036, "formation_energy_eV_per_atom": -0.328, "structure_is_from": "our own calculations"}], "energy_above_that_mixture_meV_per_atom": 3}, "notes_on_the_results": {"notes": ["The formation energy is relative to hcp Hf, bcc V, grey Sn and rhombohedral Sb."]}, "run_times": {"relaxation_and_ground_state": ["The learned potential PET-OMat, first guess at the structure, which DFT may not use (16 atoms): 8 s on 4 vCPUs (Intel Xeon).", "r²SCAN single point, 6 runs: from 46 s (16 atoms, 32 k-points, spin-polarised) to 5.4 min (16 atoms, 320 k-points, spin-polarised) on 4 vCPUs, summing to 16 min.", "r²SCAN single point, 4 runs (32 atoms, spin-polarised): from 78 s (96 k-points, light settings) to 4.9 min (144 k-points) on 16 vCPUs, summing to 10 min.", "r²SCAN relaxation (16 atoms, 160 k-points, spin-polarised, 6 steps): 66 s on 16 vCPUs (AMD EPYC 9R45).", "r²SCAN relaxation (32 atoms, 60 k-points, spin-polarised, 4 steps): 10 s on one H100 GPU.", "r²SCAN single point with band energies (32 atoms, 144 k-points, bands at 108 k-points, spin-polarised): 8.3 min on 16 vCPUs (AMD EPYC).", "r²SCAN single point with density of states (32 atoms, 45 k-points, 360-point k-mesh for the density of states, spin-polarised): 10 s on one H100 GPU.", "r²SCAN+SOC single point with density of states (32 atoms, 45 k-points, 360-point k-mesh for the density of states): 1.8 h on 16 vCPUs (AMD EPYC).", "Together these used 35 vCPU-hours and 20 s of an H100."]}}